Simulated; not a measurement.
{"formula": "AgAlSe2", "space_group": "I-42d", "property": "point defect", "of": {"defect": "As on Se's site"}, "method": {"name": "HSE06 supercell at one k-point, with the atoms held where r²SCAN left them after a search in PBEsol, and corrected for its size", "program": "VASP 6.6.1, with our DFT code for the band gap and the permittivities, and pydefect 0.10.1 for the correction", "known_error": "Only two deep acceptors' levels were checked, which were 0.06 and 0.13 eV deeper than measured; it binds localised holes less deeply than our study in r²SCAN, by up to 2 eV in the widest gaps."}, "notes": ["Charges from +1 to −1 were calculated, in a supercell of 48 atoms whose images lie 11.0 Å apart. There, at one k-point, VASP relaxed seven defect structures with PBEsol, and then, with r²SCAN, the best at each charge that the defect held. A relaxation stops, often at its first step in the second functional, once it is predicted to gain under 4 meV more in the first or 8 meV in the second, and that gain is counted. One that runs out of steps may have up to 50 meV left. The size correction (after Kumagai and Oba) uses a static permittivity of 8.2 to 8.6 by axis.", "Only the nearest neighbours are listed, so longer bonds may be left out.", "The remaining notes are on the crystal's structure and ground state.", "r²SCAN puts Cu's and Ag's filled d levels too high, so such a compound's gap is typically 0.6 to 1.1 eV too narrow, and can close."], "caution": "Some of these results are doubtful; see the notes after them.", "values": {"host_band_gap_eV": 2.31, "stable_charges": [1, 0, -1], "transition_levels": [{"charges": "+1/0", "above_valence_band_eV": 0.01, "below_conduction_band_eV": 2.3}, {"charges": "0/-1", "above_valence_band_eV": 1.12, "below_conduction_band_eV": 1.19}]}, "structure": {"cell": {"a": 6.001, "c": 10.935}, "sites": [["Ag", "4a", 0, 0, 0], ["Al", "4b", 0, 0, 0.5], ["Se", "8d", 0.2875, 0.25, 0.125]], "relaxed_in": "r²SCAN", "starting_structure": "a measured one from the Crystallography Open Database"}, "ground_state": {"method": "r²SCAN", "program": "our DFT code", "energy_above_hull_meV_per_atom": 0, "magnetic_order": "none"}, "notes_on_the_results": {"notes": ["VASP then ran HSE06 on four of the defect's structures and on the perfect cell, with the atoms held. Those are the states that were stable in r²SCAN or might become so, and the hybrid hasn't tested any other charge. The valence-band top is the perfect cell's highest level, moved by r²SCAN's step from its k-point to the true top, and the gap of 2.3 eV is HSE06's by our DFT code.", "As the Fermi level rises through the gap, the defect's charge goes from +1 to 0, then −1. (+1/0) lies 0.01 eV above the valence-band top and 2.30 eV below the conduction-band bottom. (0/−1) lies 1.12 eV above the valence-band top and 1.19 eV below the conduction-band bottom.", "Counting from the valence-band top, the study from r²SCAN's energies, in the same gap, has (+1/0) unsettled at 0.25 eV; (0/−1) at 1.19 eV.", "At a charge of −1, it has 2 Al at 2.35 Å and 2 Ag at 2.54 Å, where Se had 2 Al at 2.40 Å and 2 Ag at 2.66 Å. At a charge of 0, with one unpaired electron and 45% of the atoms' spin on one As, it has 2 Al at 2.41 Å and 2 Ag at 2.56 Å, where Se had 2 Al at 2.40 Å and 2 Ag at 2.66 Å. At a charge of +1, it has 2 Al at 2.44 Å and 2 Ag at 2.57 Å, where Se had 2 Al at 2.40 Å and 2 Ag at 2.66 Å.", "The study in r²SCAN traps a hole 1.19 eV from the valence-band top, at a charge of 0. Methods can differ by half an eV or more on such a carrier, even on one structure.", "The level (+1/0) lies so near the valence-band top that the charge +1 may not be stable."]}, "run_times": {"this_property": ["Our DFT code, r²SCAN single point (8 atoms, 75 k-points): 19 s on 4 vCPUs (Intel Xeon).", "Our DFT code, HSE06 single point with band energies (8 atoms, 75 k-points, bands at 2 k-points): 33 s on 16 vCPUs (Intel Xeon).", "Our DFT code, r²SCAN single point with band energies (8 atoms, 5×5×5 k-mesh, bands at 4 k-points): 10 s on 4 vCPUs (Intel Xeon).", "Our DFT code, r²SCAN DFPT Γ-point phonons, permittivity and Born charges with their ground state (8 atoms, 75 k-points, 672-point k-mesh for the field's response in a reduced basis): 12 min on 16 vCPUs (Intel Xeon).", "pydefect, finite-size charge corrections, 14 runs: 2 to 3 s each on 4 vCPUs (AMD EPYC), summing to 34 s.", "Its runs, timed or not, include those on the perfect crystal, and the semilocal search for the defect's structures."]}}